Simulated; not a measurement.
{"formula": "Y2Ni3Si5", "space_group": "Ibam", "property": "vacancy", "of": {"defect": "Si vacancy", "site": ["Si", "8g", 0, 0.236, 0.25], "charge": 0}, "method": {"name": "r²SCAN supercell, relaxed in a fixed cell", "program": "dft", "known_error": "In 25 pure metals the vacancy's energy was 0.3 eV from the measured one on average and up to 1.1 eV off; no alloy or metallic compound was checked, and of magnetic compounds only two oxides, whose O vacancies were 0.3 and 0.9 eV too high."}, "notes": ["It is in a supercell of 60 atoms that repeats every 9.6 Å.", "In the compound the chemical potential of Si is at most its element's, and wherever it is lower, the vacancy costs less by as much.", "An element's sites are numbered in the order in which the structure lists them."], "values": {"formation_energy_with_its_atom_put_in_its_element_eV": 1.52, "the_same_with_no_atom_moved_eV": 1.81, "element_as": "Si (space group Fd-3m)", "change_of_net_moment_muB": 0.0}, "structure": {"cell": {"a": 9.553, "b": 11.052, "c": 5.637}, "sites": [["Y", "8j", 0.2371, 0.3693, 0], ["Ni", "4a", 0, 0, 0.25], ["Ni", "8j", 0.1136, 0.6334, 0], ["Si", "4b", 0.5, 0, 0.25], ["Si", "8g", 0, 0.236, 0.25], ["Si", "8j", 0.1503, 0.108, 0]], "relaxed_in": "r²SCAN", "starting_structure": "a calculated one from the Materials Project"}, "ground_state": {"method": "r²SCAN", "program": "dft", "energy_above_hull_meV_per_atom": 0, "magnetic_order": "none"}, "notes_on_the_results": {"notes": ["Of the sites that DFT relaxed, the cheapest is Si2.", "Relaxing moves the nearest atoms: 3 Ni by 0.10 Å outwards on average; 2 Si by 0.14 Å inwards.", "A learned potential (PET-OMat) gave DFT its first guesses, and found no other low minimum by pushing the atoms around this vacancy. Also relaxed: Si1, 0.27 eV higher (its largest move is Si's 0.06 Å); Si3, 0.52 eV higher (its largest move is Si's 0.24 Å). That comparison is only on the relaxation's coarser k-points."]}, "run_times": {"this_property": ["The learned potential PET-OMat, relaxations of a supercell with a vacancy (59 atoms, 3 defect positions): 42 s on 16 vCPUs (AMD EPYC).", "r²SCAN relaxation in a fixed cell, 4 runs (3×3×3 k-mesh, 4 steps): from 40 s to 48 s (both of those: 59 atoms) on 16 vCPUs (AMD EPYC), summing to 3.0 min.", "r²SCAN single point, 11 runs: from 23 s (20 atoms, 540 k-points) to 2.3 min (59 atoms, 180 k-points) on 16 vCPUs (AMD EPYC), summing to 11 min.", "r²SCAN single point (20 atoms, 81 k-points): 17 s on 4 vCPUs (AMD EPYC).", "Together these used 3.9 vCPU-hours.", "Its runs, timed or not, include those on the perfect crystal, but not any shared ones behind its element's energy."]}}